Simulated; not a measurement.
{"formula": "Sr2YbSbO6", "space_group": "P2_1/c", "property": "electric field gradients and quadrupole couplings", "method": {"name": "r²SCAN", "program": "dft", "known_error": "In our tests on 74 crystals, none a known magnet or with a U, 83 quadrupole couplings lay typically 10% from the measured ones, but small ones can be far off, and in four salts with nearly degenerate d orbitals Fe's Mössbauer splittings were mostly 1.6 to 3 times too large."}, "notes": ["The gradients are for atoms at rest. Vzz is the tensor's principal value of largest size. A coupling is the size of eQVzz/h, for the isotope's tabulated quadrupole moment Q (Stone, IAEA, INDC(NDS)-0833, 2021). A site's number counts its element's sites in the structure's order.", "Spin–orbit coupling is left out, which can move the gradients at and beside Yb and Sb. In our tests it moved some heavy elements' by next to nothing, and Bi's in Bi₂Se₃ by over half.", "The gradients are those of the magnetic state, whose order, uneven filling of the orbitals or slight distortion can give a site a gradient or an asymmetry that the structure's symmetry forbids. Where it makes a site's atoms differ, the largest is given. An NQR line leaves out the hyperfine field of that order, which would split it.", "The remaining notes are on the crystal's structure and ground state.", "r²SCAN binds trivalent Yb too weakly, by about 0.6 eV for each Yb atom beyond its usual error, and divalent YbCl₂ by 0.4, in our tests against measurement. It also puts Yb's filled 4f levels too high, which narrows the gap of a compound of divalent Yb or closes it.", "Beside the open 4f shell of trivalent Ce, Eu or Yb, the gap in r²SCAN usually opens at the 4f levels, and was 4 to 8 times too narrow in our tests on five oxides.", "With spin–orbit coupling a gap in r²SCAN is usually too narrow, so it needn't be nearer the real one than the gap without.", "r²SCAN can choose the wrong magnetic order, or give one to a crystal that really has none."], "caution": "Some of these results are doubtful; see the notes after them.", "values": {"sites": {"Sr": {"Vzz_1e21_V_per_m2": -4.57, "asymmetry": 0.44, "isotope": "87Sr", "quadrupole_coupling_size_MHz": 33.7, "highest_NQR_line_MHz": 5.52}, "Yb": {"Vzz_1e21_V_per_m2": null}, "Sb": {"Vzz_1e21_V_per_m2": 0.76, "asymmetry": 0.98, "isotope": "121Sb", "quadrupole_coupling_size_MHz": 10.0, "highest_NQR_line_MHz": 2.66}, "O1": {"Vzz_1e21_V_per_m2": 7.23, "asymmetry": 0.16, "isotope": "17O", "quadrupole_coupling_size_MHz": 4.47, "highest_NQR_line_MHz": 1.34}, "O2": {"Vzz_1e21_V_per_m2": 6.96, "asymmetry": 0.11, "isotope": "17O", "quadrupole_coupling_size_MHz": 4.31, "highest_NQR_line_MHz": 1.29}, "O3": {"Vzz_1e21_V_per_m2": 7.31, "asymmetry": 0.19, "isotope": "17O", "quadrupole_coupling_size_MHz": 4.52, "highest_NQR_line_MHz": 1.35}}}, "structure": {"cell": {"a": 5.793, "b": 5.814, "c": 10.016, "beta": 125.12}, "sites": [["Sr", "4e", 0.2572, 0.0294, 0.7505], ["Yb", "2a", 0, 0, 0], ["Sb", "2d", 0.5, 0, 0.5], ["O", "4e", 0.1911, 0.0179, 0.2631], ["O", "4e", 0.2668, 0.7055, 0.0365], ["O", "4e", 0.3372, 0.2285, 0.0396]], "relaxed_in": "r²SCAN", "starting_structure": "a calculated one from the Materials Project"}, "ground_state": {"method": "r²SCAN", "program": "dft", "energy_above_hull_meV_per_atom": 0, "magnetic_order": "ferromagnetic", "kind_of_order_is_decided_in_this_method": false}, "notes_on_the_results": {"notes": ["In 10²¹ V/m², Vzz comes out as −1.37 (asymmetry 0.71) at Yb. That isn't given as a value, since the f shell may be partly filled, and this calculation can't be relied on for which of its orbitals are filled.", "By Löwdin's projections, Sb's p orbital along the axis of Vzz holds 0.59 electrons, and the two across it 0.59 each on average. These counts move charge from anions to cations, so they compare only between sites with like neighbours, and to about 0.03 electron. In our tests an imbalance of under 0.2 electron followed the gradient poorly.", "Where the asymmetry is near 1, Vzz's sign and axis say little.", "The remaining notes are on the crystal's structure and ground state.", "Learned potentials relaxed some other structures of this formula and put them higher, and DFT didn't calculate them, so one may still be lower.", "The magnetic order is undecided, since the lowest states are too close to rank with confidence."]}, "run_times": {"this_property": ["r²SCAN single point with electric field gradients (20 atoms, 192 k-points, spin-polarised): 6.1 min on 16 vCPUs (AMD EPYC).", "r²SCAN single point (20 atoms, 192 k-points, spin-polarised): 5.0 min on 16 vCPUs (AMD EPYC).", "Together these used 3.0 vCPU-hours."]}}